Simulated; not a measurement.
{"formula": "SrRh2Ga2B", "space_group": "P4/mmm", "property": "orbital make-up of the electronic states", "method": {"name": "r²SCAN, with Löwdin's projections of the states", "program": "our DFT code", "known_error": "In our tests on 61 crystals, our DFT code and VASP agreed within 0.05 eV on a centre and 1 point on a share nine times in ten, but another choice of orbitals often changes a share by 10 to 60% of itself, and typically moves a centre by 0.1 eV, or by 0.3 for an early metal's d and 0.7 for a metal's p."}, "notes": ["Our DFT code projects the states on free atoms' orbitals, made orthogonal by Löwdin's method, and our own script averages over energy, so counts and shares are approximate.", "A shell's centre is the mean energy of the middle 80% of its filled states, over all its element's atoms, and its marks are the means around their 10% and 90% points. Its count includes its share of the bonds, so a formally empty shell has one too.", "Energies are from the Fermi level, and states are counted down to −12 eV, or −17 for Ga 4s, Ga 4p and B 2p. A shell may have gaps between its marks, so its centre is a mean and needn't be a level. Weight in a distant band can pull a mark far out, and the centre too.", "Densities of states are of both spins, and are converged to about 5%, except beside narrow peaks and in dips. Those at the Fermi level are averaged over about 0.1 eV, so beside a steep edge they take in its tail.", "The rest of the states lies in shells that aren't named, such as most elements' outer s, or in no orbital, as between the atoms. Most metals' empty p shells aren't projected on, so their neighbours' counts and shares take in part of that weight.", "The empty d shell of Sr is projected on for the shares, and not for the counts.", "The d shell of Sr is wide enough to take in part of the neighbours' states, so its weight at the Fermi level can be too high."], "caution": "The crystal's structure or ground state is in some doubt; see the notes after the results.", "structure": {"cell": {"a": 4.165, "c": 5.819}, "sites": [["Sr", "1a", 0, 0, 0], ["Rh", "2e", 0, 0.5, 0.5], ["Ga", "2h", 0.5, 0.5, 0.2326], ["B", "1b", 0, 0, 0.5]], "relaxed_in": "r²SCAN", "starting_structure": "a calculated one from the Alexandria database"}, "values": {"filled_shells": {"Rh 4d": {"electrons_per_atom": 8.3, "centre_eV": -3.56, "lower_mark_eV": -6.2, "upper_mark_eV": -1.8}, "Ga 4s": {"electrons_per_atom": 1.2, "centre_eV": -7.03, "lower_mark_eV": -8.7, "upper_mark_eV": -3.0}, "Ga 4p": {"electrons_per_atom": 2.3, "centre_eV": -3.1, "lower_mark_eV": -6.8, "upper_mark_eV": -0.7}, "B 2p": {"electrons_per_atom": 2.3, "centre_eV": -4.43, "lower_mark_eV": -6.8, "upper_mark_eV": -1.7}}, "states_at_the_fermi_level_per_eV_per_atom": 0.51, "mean_states_per_eV_per_atom_in_ranges_from_the_fermi_level": {"−1.5 to 0 eV": 0.32, "−0.3 to 0 eV": 0.34, "0 to 0.3 eV": 0.6, "0 to 1.5 eV": 0.51}, "shares_at_the_fermi_level_percent": {"Rh 4d": 52, "Ga 4p": 22, "Sr 4d": 12, "B 2p": 7, "Ga 4s": 2, "the rest": 6}, "states_at_the_fermi_level_per_eV_per_atom_of_its_element": {"Sr 4d": 0.36, "Rh 4d": 0.8, "Ga 4s": 0.025, "Ga 4p": 0.34, "B 2p": 0.2}}, "ground_state": {"method": "r²SCAN", "program": "our DFT code", "energy_above_hull_meV_per_atom": 99, "magnetic_order": "ferromagnetic", "kind_of_order_is_decided_in_this_method": false}, "notes_on_the_results": {"notes": ["Within 1.5 eV of the Fermi level the density of states, per eV and atom and averaged over about 0.1 eV, is highest (0.70) at +0.30 eV. It stays above half of that from −0.13 to +1.48 eV. Within 1.5 eV of the Fermi level it is lowest (0.13) at −0.45 eV.", "The remaining notes are on the crystal's structure and ground state.", "The magnetic order is undecided, since the lowest states are too close to rank with confidence. DFT often gives a metal weak moments that the real one lacks, so this one's may not be real."]}, "run_times": {"this_property": ["Our DFT code, r²SCAN single point with density of states, 6 runs (6 atoms, 2,816-point k-mesh for the density of states, spin-polarised): from 16 s (486 k-points) to 55 s (1,521 k-points) on 16 vCPUs, summing to 3.2 min.", "Of these, the runs added for the analysis of the shells (methods run: r²SCAN) used 21 vCPU-minutes.", "Of these, the runs added for the analysis of the Fermi level (methods run: r²SCAN) used 30 vCPU-minutes.", "A calculation may also rest on runs that weren't added for it."]}}